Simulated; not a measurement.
{"formula": "K2TiSb2Se6", "space_group": "C2/m", "property": "orbital make-up of the electronic states", "method": {"name": "r²SCAN+rVV10, with Löwdin's projections of the states", "program": "our DFT code", "known_error": "In our tests on 61 crystals, our DFT code and VASP agreed within 0.05 eV on a centre and 1 point on a share nine times in ten, but another choice of orbitals often changes a share by 10 to 60% of itself, and typically moves a centre by 0.1 eV, or by 0.3 for an early metal's d and 0.7 for a metal's p."}, "notes": ["Our DFT code projects the states on free atoms' orbitals, made orthogonal by Löwdin's method, and our own script averages over energy, so counts and shares are approximate.", "A shell's centre is the mean energy of the middle 80% of its filled states, over all its element's atoms, and its marks are the means around their 10% and 90% points. Its count includes its share of the bonds, so a formally empty shell has one too.", "Energies are from the valence-band top, and states are counted down to −17 eV. A shell may have gaps between its marks, so its centre is a mean and needn't be a level. Weight in a distant band can pull a mark far out, and the centre too.", "The shares of the highest filled and the lowest empty state are means over any states that are degenerate with them. Those within 0.3 eV can differ, since a flatter band nearby can outweigh that state.", "The rest of the states lies in shells that aren't named, such as most elements' outer s, or in no orbital, as between the atoms. Most metals' empty p shells aren't projected on, so their neighbours' counts and shares take in part of that weight.", "These states are calculated without spin–orbit coupling, which would split Sb 5p and Se 4p.", "The remaining notes are on the crystal's structure and ground state.", "Without spin–orbit coupling, a narrow gap in r²SCAN+rVV10 of a compound of Sb, Te, Hg or Tl can be too wide as well as too narrow."], "structure": {"cell": {"a": 6.958, "b": 11.932, "c": 8.023, "beta": 108.03}, "sites": [["K", "4g", 0, 0.1742, 0], ["Ti", "2c", 0, 0, 0.5], ["Sb", "4h", 0, 0.3311, 0.5], ["Se", "4i", 0.2349, 0, 0.3053], ["Se", "8j", 0.2256, 0.1526, 0.6979]], "relaxed_in": "r²SCAN+rVV10", "starting_structure": "a calculated one from the Alexandria database"}, "values": {"filled_shells": {"K 3p": {"electrons_per_atom": 6.0, "centre_eV": -14.5, "lower_mark_eV": -14.6, "upper_mark_eV": -14.2}, "Ti 3d": {"electrons_per_atom": 2.6, "centre_eV": -2.75, "lower_mark_eV": null, "upper_mark_eV": -0.9}, "Sb 5s": {"electrons_per_atom": 1.9, "centre_eV": -8.63, "lower_mark_eV": -13.2, "upper_mark_eV": -1.1}, "Sb 5p": {"electrons_per_atom": 2.4, "centre_eV": null, "lower_mark_eV": null, "upper_mark_eV": -2.7}, "Se 4p": {"electrons_per_atom": 4.7, "centre_eV": -2.9, "lower_mark_eV": -5.2, "upper_mark_eV": -1.3}}, "shares_within_0.3_eV_of_the_valence_band_top_percent": {"Se 4p": 71, "Sb 5s": 18, "Ti 3d": 6, "Sb 5p": 2, "the rest": 2}, "shares_within_0.3_eV_of_the_conduction_band_bottom_percent": {"Ti 3d": 79, "Se 4p": 9, "Sb 5p": 8, "Sb 5s": 1, "the rest": 3}, "shares_of_the_highest_filled_state_percent": {"Se 4p": 78, "Sb 5s": 20, "Sb 5p": 1, "the rest": 2}, "shares_of_the_lowest_empty_state_percent": {"Ti 3d": 82, "Sb 5p": 12, "Se 4p": 3, "the rest": 3}}, "ground_state": {"method": "r²SCAN+rVV10", "program": "our DFT code", "energy_above_hull_meV_per_atom": 15, "magnetic_order": "none"}, "notes_on_the_results": {"notes": ["Part of Sb 5p lies far down, among the s bands, which pull its lower mark down to −12.0 eV, and can pull its centre too, which comes out at −4.94 eV, so neither is given as a value.", "Part of Ti 3d lies far down, among the s bands, which pull its lower mark down to −6.8 eV, so that isn't given as a value.", "The highest energy at which K 3p holds most of the states is −14.28 eV, with no empty range between that and the next filled states."]}, "run_times": {"this_property": ["Our DFT code, r²SCAN+rVV10 single point with density of states (11 atoms, 100 k-points, 800-point k-mesh for the density of states): 51 s on 16 vCPUs (Intel Xeon)."]}}